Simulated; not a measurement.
{"formula": "Ti6InSb", "space_group": "Pm-3", "property": "magnetic moments under pressure", "method": {"name": "r²SCAN, from cells of slightly less and more volume with the shape and atoms relaxed, at 0 K", "program": "dft", "known_error": "In our tests of r²SCAN on three strongly magnetic metals, the net moment's fall with pressure was within 12% of the measured one in two of them, but three times too small in YFe₂, and in 29 crystals whose d ln m/d ln V was 1 or more, another meta-GGA found no magnetic order in half, and typically differed by a factor of two in the rest."}, "notes": ["The values leave out spin–orbit coupling.", "The remaining notes are on the crystal's structure and ground state.", "r²SCAN can give a metal moments that are too large, or that the real one lacks, and can choose the wrong order."], "caution": "Some of these results are doubtful; see the notes after them.", "values": {"log_moment_slope_with_log_volume": 0.42, "hydrostatic_bulk_modulus_GPa": 114}, "structure": {"cell": {"a": 5.265}, "sites": [["Ti", "6f", 0.2491, 0, 0.5], ["In", "1a", 0, 0, 0], ["Sb", "1b", 0.5, 0.5, 0.5]], "relaxed_in": "r²SCAN", "starting_structure": "a calculated one from the Open Quantum Materials Database"}, "ground_state": {"method": "r²SCAN", "program": "dft", "energy_above_hull_meV_per_atom": 1, "magnetic_order": "ferromagnetic"}, "notes_on_the_results": {"notes": ["With 2% less and more volume (steps of 0.02 in ln V), and the shape and atoms relaxed, in the same magnetic order, the pressure changes by +2.37 and −2.18 GPa, which is a bulk modulus of 114 GPa.", "The integral of the spin density's size, which is 0.90 μB per atom, changes by −0.86% when squeezed and by +0.84% when stretched, so d ln m/d ln V is 0.42. The net moment changes by −0.052 and +0.051 μB per formula unit.", "Its elastic constants didn't settle whether the structure is mechanically stable, and these results are for it with its symmetry kept."]}, "run_times": {"this_property": ["r²SCAN relaxation in a fixed cell, 4 runs (8 atoms, 686 k-points, spin-polarised, 3 steps): 11 to 17 s each on 16 vCPUs, summing to 58 s."]}}